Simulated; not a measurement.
{"formula": "Ca3Gd4O9", "space_group": "R3", "property": "vacancy", "of": {"defect": "Gd vacancy", "charge": 0}, "method": {"name": "r²SCAN supercell, relaxed in a fixed cell", "program": "dft", "known_error": "In 25 pure metals the vacancy's energy was 0.3 eV from the measured one on average and up to 1.1 eV off, and five vacancies other than O's in compounds with a gap were 0.2 to 1.1 eV too low; no alloy or metallic compound was checked, and of magnetic compounds only two oxides, whose O vacancies were 0.3 and 0.9 eV too high."}, "notes": ["Only the neutral defect was calculated, though in a crystal with a gap a charged one may cost less.", "An element's sites are numbered in the order in which the structure lists them.", "The remaining notes are on the crystal's structure and ground state.", "The gap in r²SCAN is typically 20 to 30% too narrow, by our tests.", "r²SCAN can choose the wrong magnetic order, or give one to a crystal that really has none."], "caution": "The crystal's structure or ground state is in some doubt; see the notes after the results.", "values": {"formation_energy_with_its_atom_put_in_its_element_eV": null, "element_as": null, "change_of_net_moment_muB": null}, "structure": {"cell": {"a": 5.839, "c": 25.449}, "sites": [["Ca", "3a", 0, 0, 0], ["Ca", "3a", 0, 0, 0.1812], ["Ca", "3a", 0, 0, 0.5652], ["Gd", "3a", 0, 0, 0.3083], ["Gd", "3a", 0, 0, 0.4352], ["Gd", "3a", 0, 0, 0.7425], ["Gd", "3a", 0, 0, 0.8732], ["O", "9b", 0.023, 0.6506, 0.0372], ["O", "9b", 0.0411, 0.3372, 0.9236], ["O", "9b", 0.0436, 0.7079, 0.485]], "relaxed_in": "r²SCAN", "starting_structure": "a guess, made by putting other elements into a known structure and scaling its cell"}, "ground_state": {"method": "r²SCAN", "program": "dft", "energy_above_hull_meV_per_atom": 143, "magnetic_order": "antiferromagnetic", "kind_of_order_is_decided_in_this_method": false}, "notes_on_the_results": {"notes": ["Its energy isn't settled. The crystal itself has a lower form, into which the defect lets it relax. With the atom put back, the supercell of 96 atoms relaxes to 2 meV per atom under the crystal, or 0.20 eV in all. There Ca has moved furthest, by 1.50 Å, and to within 0.1 Å the space group is P1. In a supercell of 96 atoms that repeats every 10.1 Å, the calculation gave 10.92 eV for the vacancy on Gd3, against ferromagnetic hcp Gd (space group P6_3/mmc). That is after 0.04 eV was taken off, by an estimate, for electrons or holes that crowd the bands. The vacancy is set against the supercell relaxed without it, which lies 0.20 eV under the undistorted crystal. The cell's net moment changed by 4.00 μB. A lone vacancy's energy in this crystal may be very different, so nothing here counts as a value. A learned potential (PET-OMat) gave DFT its first guess. Five further starting structures for DFT, on one of the sites, had a new bond between two of the vacancy's anions, or one anion moved into the empty site. Those gave no clearly lower form.", "The remaining notes are on the crystal's structure and ground state.", "The crystal's relaxation moved far from the starting structure.", "The magnetic order is undecided, since the lowest states are too close to rank with confidence.", "The gap depends on the order: in r²SCAN and on the same k-points, another state, with a net moment of 14.0 μB per formula unit, has a gap that is 0.17 eV narrower."]}, "run_times": {"this_property": ["The learned potential PET-OMat, relaxations of a supercell with a vacancy (95 atoms, 4 defect positions): 2.7 min on 16 vCPUs (Intel Xeon).", "r²SCAN relaxation in a fixed cell, 8 runs (4 k-points, spin-polarised): from 3.8 min (95 atoms, 12 steps) to 12 min (95 atoms, 15 steps) on 16 vCPUs (Intel Xeon), summing to 51 min.", "r²SCAN single point, 7 runs (spin-polarised): from 24 s (32 atoms, 36 k-points) to 4.8 min (95 atoms, 12 k-points) on 16 vCPUs, summing to 18 min.", "r²SCAN single point (32 atoms, 12 k-points, spin-polarised): 69 s on 4 vCPUs (Intel Xeon).", "Together these used 19 vCPU-hours.", "Its runs, timed or not, include those on the perfect crystal, but not any shared ones behind its element's energy."]}}